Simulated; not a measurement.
{"formula": "Zr12ZnAl3", "space_group": "P4/mmm", "property": "optical response and colour of a metal", "method": {"name": "r²SCAN", "program": "dft", "known_error": "In our tests on 21 metals, its reflectance near 633 nm missed the measured one by 4 percentage points in the median, but by 19 to 28 in copper, TiN and AuAl₂, and in an earlier test by 38 in VN."}, "notes": ["The spectrum is that of independent particles, without local fields or spin–orbit coupling. The free electrons' damping isn't calculated, but taken as 0.1 eV. The transitions between bands are smeared by 0.1 eV, and their lifetimes, which would smooth peaks and dips, are left out.", "A reflectance is a flat surface's at normal incidence, and the colour is that of its mirror reflection in daylight. They and ε are means over polarisations. The film is free-standing and has that mean ε, and the sunlight is AM1.5G. The sphere is far smaller than the wavelength, and a value for a range is a mean over photon energy.", "The lowest plasmon is taken as the first energy at which ε₁ rises through zero with an ε₂ under 2, or under 5 if that zero is sharp. The strongest peak of energy loss can lie far higher. Over 8 eV ε₁ often grazes zero, so the plasmon can be many eV wide, and another zero could have counted. Its energy hasn't been tested against measurement."], "structure": {"cell": {"a": 4.37, "c": 17.457}, "sites": [["Zr", "1a", 0, 0, 0], ["Zr", "1b", 0, 0, 0.5], ["Zr", "2g", 0, 0, 0.2489], ["Zr", "4i", 0, 0.5, 0.1243], ["Zr", "4i", 0, 0.5, 0.3747], ["Zn", "1c", 0.5, 0.5, 0], ["Al", "1d", 0.5, 0.5, 0.5], ["Al", "2h", 0.5, 0.5, 0.2483]], "relaxed_in": "r²SCAN", "starting_structure": "a calculated one from the Alexandria database"}, "values": {"unscreened_plasma_energy_of_free_electrons_eV": 3.27, "polarisation_of_plasmon_and_onset": "none, as they are those of the mean ε", "lowest_plasmon_eV": 16.11, "interband_onset_eV": null, "reflectance_percent": {"450 nm": 56, "550 nm": 56, "633 nm": 56, "650 nm": 57}, "permittivity_at_633_nm": {"ε1": -1.5, "ε2": 21}, "interband_ε2": {"0.5 eV": 72, "0.75 eV": 63, "1 eV": 53, "1.25 eV": 40, "1.5 eV": 34, "2 eV": 21, "3 eV": 15, "5 eV": 6.1}, "plasmonic_quality_−ε1/ε2_at_633_nm": 0.07, "colour_CIELAB": {"L*": 80, "a*": -1, "b*": 0, "C*": 1}, "sunlight_absorbed_by_an_opaque_piece_percent": 38, "daylight_through_a_10_nm_film_percent": 20, "width_of_hyperbolic_range_eV": 0.0, "absorption_of_a_small_sphere_in_water_um2_per_um3": {"400 to 700 nm": 14, "700 to 1350 nm": 4.0}, "mean_interband_ε2_from_800_to_2500_nm": 51}, "ground_state": {"method": "r²SCAN", "program": "dft", "energy_above_hull_meV_per_atom": 6, "magnetic_order": "none"}, "notes_on_the_results": {"notes": ["The free electrons' plasma energy is 3.27 eV (3.2 across c and 3.3 along c). The mean ε₁ first rises through zero at 0.59 eV, but with an ε₂ of 72 that is too damped to count as a plasmon. The lowest zero that is sharp, or has little loss, is the plasmon at 16.11 eV.", "Up to 8 eV, the mean ε₂ of the transitions between bands has a local peak of 8.5 at 7.0 eV. It is already over 1 at 0.3 eV, the lowest energy that is looked at, so no onset is given. A clear window, in which it stays under 1 just above the plasmon, is looked for only where the plasmon lies under 5 eV.", "The absorption of a small sphere of it in water has no strong, clear peak between 0.5 and 5 eV, but rises to 87 μm² per μm³ by 5 eV. The sphere's plasmon needs ε₁ near −3.5 and a small ε₂.", "From 6.30 eV to 6.51 eV, ε₁ is negative for one polarisation and positive for another, and that is the widest of several such stretches. But to count as hyperbolic it has to be larger in size than ε₂ in both, and no such range is 0.05 eV wide. Within that stretch it comes nearest at 6.40 eV, where ε is 0.47 + 5.4i across c and −0.44 + 5.5i along c."]}, "run_times": {"this_property": ["r²SCAN single point with independent-particle optics (16 atoms, 196 k-points, 98-point k-mesh for the optics, 239 bands, k·p interpolation between the k-points): 2.0 min on 4 vCPUs (AMD EPYC)."]}}